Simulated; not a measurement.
{"formula": "SrLa2O4", "space_group": "Fd-3m", "property": "elastic stiffness", "method": {"name": "r²SCAN, from the stresses under strains of about 1% with the atoms relaxed, at 0 K", "program": "dft", "known_error": "In our tests of r²SCAN on semiconductors and insulators without moments, the bulk modulus was typically 6% from the measured one (167 crystals), and the shear modulus 4%, mostly too high (57)."}, "notes": ["The constants are the independent ones, in Voigt's notation.", "The first three moduli are a polycrystal's, as Hill's means of Reuss's and Voigt's bounds, and they give the sound speeds and the Debye temperature. The hydrostatic bulk modulus is a single crystal's, in the limit of zero pressure. The minimum conductivity is Cahill's estimate of what vibrations alone would carry in the same solid fully disordered, at high temperature, and isn't the crystal's.", "An elastically stable crystal can still have unstable vibrations.", "The remaining notes are on the crystal's structure and ground state.", "The gap in r²SCAN is typically 20 to 30% too narrow, by our tests."], "caution": "The crystal's structure or ground state is in some doubt; see the notes after the results.", "structure": {"origin_choice": 2, "cell": {"a": 10.321}, "sites": [["Sr", "8a", 0.125, 0.125, 0.125], ["La", "16d", 0.5, 0.5, 0.5], ["O", "32e", 0.264, 0.264, 0.264]], "relaxed_in": "r²SCAN", "starting_structure": "a calculated one from the Materials Project"}, "values": {"bulk_modulus_GPa": 94.5, "shear_modulus_GPa": 32.5, "young_modulus_GPa": 87.6, "poisson_ratio": 0.35, "elastically_stable": true, "elastic_constants_GPa": {"C11": 125, "C12": 79.1, "C44": 40.8}, "density_g_per_cm3": 5.19, "hydrostatic_bulk_modulus_GPa": 94.5, "bulk_modulus_bounds_GPa": [94.5, 94.5], "shear_modulus_bounds_GPa": [31.3, 33.8], "universal_anisotropy_index": 0.39, "bulk_over_shear_modulus": 2.91, "young_moduli_along_x_y_z_GPa": [64.3, 64.3, 64.3], "linear_compressibilities_along_x_y_z_per_TPa": [3.52, 3.52, 3.52], "longitudinal_sound_speed_km_per_s": 5.16, "transverse_sound_speed_km_per_s": 2.5, "mean_sound_speed_km_per_s": 2.81, "debye_temperature_K": 311, "minimum_lattice_thermal_conductivity_W_per_m_K": 0.78}, "ground_state": {"method": "r²SCAN", "program": "dft", "energy_above_hull_meV_per_atom": 72, "magnetic_order": "none"}, "notes_on_the_results": {"notes": ["The remaining notes are on the crystal's structure and ground state.", "Another structure of this formula, one from the Materials Project in space group Pnma, lies 30 meV per atom below the crystal."]}, "run_times": {"this_property": ["r²SCAN relaxation in a fixed cell for the elastic constants, 3 runs (14 atoms, 4×4×4 k-mesh): from 5 s (1 step) to 32 s (4 steps) on 4 vCPUs, summing to 54 s."]}}